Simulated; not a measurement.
{"formula": "Ga2Se3", "space_group": "Imm2", "property": "infrared spectrum", "method": {"name": "r²SCAN+rVV10, from the harmonic vibrations at Γ and the Born charges, with the response to a field in r²SCAN", "program": "dft", "known_error": "In our tests of r²SCAN on 200 measured infrared and Raman lines of 41 crystals, half of the frequencies were within 1.6% and nine in ten within 7%, soft ones worst, but no intensity was compared with a measurement."}, "notes": ["By symmetry, the optical modes are 2A2, seen in Raman spectra alone; and 4A1 + 2B1 + 4B2, seen in both Raman and infrared spectra.", "Only a few kinds of bond are examined in naming a mode's motion, so it may also stretch others.", "The lines are at their harmonic, transverse frequencies. Stability away from Γ wasn't calculated. Intensities are areas, averaged over directions and for a mole of the formula as it's written. A relative one has the largest as 100, and is null where symmetry forbids the line. Brackets give the direction of the field that is absorbed. Only the main shares of the kinetic energy are given."], "caution": "The crystal's structure or ground state is in some doubt; see the notes after the results.", "values": {"infrared_active_lines": 10, "strongest_line_cm-1": 207, "its_intensity_km_per_mol": 351, "total_intensity_km_per_mol": 1024, "highest_polar_longitudinal_frequency_cm-1": 306, "lines": [{"frequency_cm-1": 52, "symmetry": "B1 (∥ a)", "relative_intensity": 4, "raman_active": true, "kinetic_energy": "Se 89%"}, {"frequency_cm-1": 82, "symmetry": "A2", "relative_intensity": null, "raman_active": true, "kinetic_energy": "Ga 61%, Se 39%"}, {"frequency_cm-1": 111, "symmetry": "B2 (∥ b)", "relative_intensity": 0, "raman_active": true, "kinetic_energy": "Se 65%, Ga 35%"}, {"frequency_cm-1": 124, "symmetry": "A1 (∥ c)", "relative_intensity": 6, "raman_active": true, "kinetic_energy": "Ga 50%, Se 50%"}, {"frequency_cm-1": 143, "symmetry": "A1 (∥ c)", "relative_intensity": 0, "raman_active": true, "kinetic_energy": "Se 94%"}, {"frequency_cm-1": 206, "symmetry": "B2 (∥ b)", "relative_intensity": 2, "raman_active": true, "kinetic_energy": "Se 96%"}, {"frequency_cm-1": 207, "symmetry": "B1 (∥ a)", "relative_intensity": 100, "raman_active": true, "kinetic_energy": "Ga 52%, Se 48%", "motion": "stretches Ga–Se"}, {"frequency_cm-1": 208, "symmetry": "A2", "relative_intensity": null, "raman_active": true, "kinetic_energy": "Se 61%, Ga 39%", "motion": "stretches Ga–Se"}, {"frequency_cm-1": 236, "symmetry": "B2 (∥ b)", "relative_intensity": 41, "raman_active": true, "kinetic_energy": "Ga 70%, Se 30%", "motion": "stretches Ga–Se"}, {"frequency_cm-1": 240, "symmetry": "A1 (∥ c)", "relative_intensity": 61, "raman_active": true, "kinetic_energy": "Se 57%, Ga 43%", "motion": "stretches Ga–Se"}, {"frequency_cm-1": 278, "symmetry": "B2 (∥ b)", "relative_intensity": 63, "raman_active": true, "kinetic_energy": "Ga 54%, Se 46%", "motion": "stretches Ga–Se"}, {"frequency_cm-1": 283, "symmetry": "A1 (∥ c)", "relative_intensity": 15, "raman_active": true, "kinetic_energy": "Ga 64%, Se 36%", "motion": "stretches Ga–Se"}]}, "structure": {"cell": {"a": 3.834, "b": 11.57, "c": 5.556}, "sites": [["Ga", "4d", 0, 0.1599, 0], ["Se", "2a", 0, 0, 0.2563], ["Se", "4d", 0, 0.3412, 0.2237]], "relaxed_in": "r²SCAN+rVV10", "starting_structure": "a calculated one from the Materials Project"}, "ground_state": {"method": "r²SCAN+rVV10", "program": "dft", "energy_above_hull_meV_per_atom": 7, "magnetic_order": "none"}, "notes_on_the_results": {"notes": ["The Born charges, as means over directions and each element's atoms, are 2.65 for Ga and −1.77 for Se. A line's dipole needn't follow from the mean Born charges, since their principal values run from −2.55 to −0.81 for Se.", "The remaining notes are on the crystal's structure and ground state.", "The crystal lies 7 meV per atom above another structure of this formula, a measured one (COD 2020137) in space group Cc.", "At its size, the gap in r²SCAN+rVV10 is typically 20 to 40% too narrow, by our tests, and can be under half the real one."]}, "run_times": {"this_property": ["r²SCAN+rVV10 finite-difference Γ-point phonons with their ground state (5 atoms, 200 k-points): 37 s on 16 vCPUs (AMD EPYC).", "r²SCAN DFPT permittivity and Born charges with their ground state (5 atoms, 200 k-points, 1,372-point k-mesh for the density and further k-points of its own for the field's response): 61 s on 16 vCPUs (AMD EPYC).", "Together these used 26 vCPU-minutes."]}}